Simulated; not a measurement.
{"formula": "C14H12O8Zn2", "space_group": "I4_1/a", "property": "band gap", "method": {"name": "HSE06, without phonons or spin–orbit coupling, but for the values that name the coupling", "program": "dft"}, "notes": ["HSE06's band edges were sought on its k-mesh, at points where the ground state's bands lie at or near their edges, and where its own levels pointed to a narrower gap. So a place that symmetry doesn't fix is usually taken from those bands, and is only rough.", "Coordinates of k are in the reciprocal axes of the conventional cell."], "structure": {"origin_choice": 2, "cell": {"a": 7.315, "c": 24.635}, "sites": [["Zn", "8e", 0, 0.25, 0.0304], ["H", "16f", 0.0462, 0.0881, 0.4005], ["H", "16f", 0.0747, 0.3447, 0.5269], ["H", "16f", 0.1248, 0.4316, 0.3499], ["C", "8e", 0, 0.25, 0.5531], ["C", "16f", 0.0292, 0.0091, 0.6249], ["C", "16f", 0.106, 0.3844, 0.661], ["C", "16f", 0.2052, 0.0257, 0.305], ["O", "16f", 0.1404, 0.0681, 0.2591], ["O", "16f", 0.1516, 0.4055, 0.1751]], "relaxed_in": "r²SCAN+rVV10", "starting_structure": "a measured one from the Crystallography Open Database"}, "values": {"band_gap_eV": 6.06, "gap_type": "indirect", "valence_top_at": "near k = (0.18, 0.43, 1)", "conduction_bottom_at": "Γ", "least_direct_gap_eV": 6.12, "least_direct_gap_at": "Γ", "band_gap_with_spin_orbit_eV": 6.06}, "ground_state": {"method": "r²SCAN+rVV10", "program": "dft", "energy_above_hull_meV_per_atom": 132, "band_gap_eV": 4.78, "magnetic_order": "none"}, "notes_on_the_results": {"notes": ["Spin–orbit coupling doesn't change the gap in r²SCAN on this structure, and so is taken not to change HSE06's."], "on_the_method": {"known_error": "In our tests on 19 crystals other than halides to which it gave over 6 eV, HSE06 missed the measured gap, mostly an edge of absorption, by 0.65 eV on average, and was usually too narrow."}}, "run_times": {"this_property": ["HSE06 single point with band energies (72 atoms, 9 k-points, bands at 6 k-points): 31 s on 16 vCPUs (AMD EPYC).", "r²SCAN single point, 2 runs (72 atoms): 6 s (25 k-points) and 11 s (75 k-points) on 16 vCPUs (AMD EPYC).", "r²SCAN single point with band energies, 2 runs (72 atoms, 25 k-points): 10 s (bands at 17 k-points) and 14 s (bands at 36 k-points) on 16 vCPUs (AMD EPYC).", "r²SCAN+SOC single point with band energies (72 atoms, 25 k-points, with a search for the band edges over many further k-points): 67 s on 16 vCPUs (AMD EPYC).", "Together these used 37 vCPU-minutes.", "Of these, the runs added for a study of the band edges with spin–orbit coupling (methods run: r²SCAN, r²SCAN+SOC) used 29 vCPU-minutes.", "A calculation may also rest on runs that weren't added for it."]}}